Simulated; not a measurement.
{"formula": "SnGeS3", "space_group": "P2_1/c", "property": "Seebeck coefficient against doping and temperature", "of": {"carriers": "holes"}, "method": {"name": "Boltzmann equation at a constant relaxation time, on HSE06's bands with spin–orbit coupling, as our own script fitted them to its levels and r²SCAN's", "program": "The DFT code and BoltzTraP2 26.3.1", "known_error": "In our only tests with gaps over 1 eV in r²SCAN, on three oxides and TiCoSb, whose gaps reach 2.2 eV, it fell short of all 14 measured coefficients, typically by a third."}, "notes": ["BoltzTraP2 interpolated the bands from 282 k-points that symmetry leaves distinct, and misses further points near the edges by about 3 meV.", "Each mass is that of one parabolic band with as many holes and the same conductivity or Seebeck coefficient.", "The values without an axis are for grains of all orientations side by side. In so low a symmetry the axes are the conductivity's principal ones, which are found anew at each doping and temperature.", "While one sign of carrier conducts, the coefficient depends on how the relaxation time changes with energy, and not on its length. The second set of values has scattering in proportion to the density of states, which in doped crystals missed measurements by more, nearly always falling short, and sometimes had the wrong sign.", "Doping only moves the Fermi level in the static crystal's bands, which is crude at 10²¹ per cm³. Phonon drag and polarons are left out, and whether the crystal can be so doped or so heated isn't calculated.", "The remaining notes are on the crystal's structure and ground state.", "The gap in r²SCAN+rVV10 is typically 20 to 30% too narrow, by our tests."], "caution": "Some of these results are doubtful; see the notes after them.", "structure": {"cell": {"a": 7.312, "b": 10.14, "c": 6.849, "beta": 105.2}, "sites": [["Sn", "4e", 0.1234, 0.0802, 0.2743], ["Ge", "4e", 0.3177, 0.7093, 0.4966], ["S", "4e", 0.0529, 0.6769, 0.9196], ["S", "4e", 0.2225, 0.5054, 0.415], ["S", "4e", 0.4907, 0.2159, 0.6873]], "relaxed_in": "r²SCAN+rVV10", "starting_structure": "a measured one from the Crystallography Open Database"}, "values": {"net_doping_per_cm3": [1e+18, 1e+19, 1e+20, 1e+21], "seebeck_coefficient_microvolt_per_K": {"300 K": [461, 266, 101, 43], "600 K": [555, 359, 176, 73], "900 K": [620, 422, 234, 95]}, "seebeck_coefficient_with_scattering_by_density_of_states_microvolt_per_K": {"300 K": [409, 218, 65, -14], "600 K": [496, 300, 117, -6], "900 K": [547, 349, 158, 11]}, "seebeck_coefficient_by_axis_microvolt_per_K": {"best conducting": {"300 K": [460, 265, 101, 43], "600 K": [554, 358, 175, 74], "900 K": [619, 422, 234, 95]}, "second": {"300 K": [465, 271, 106, 55], "600 K": [566, 369, 187, 87], "900 K": [636, 438, 250, 108]}, "third": {"300 K": [460, 265, 97, -3], "600 K": [543, 346, 158, 18], "900 K": [592, 394, 202, 48]}}, "conductivity_over_relaxation_time_1e18_per_ohm_m_s": {"300 K": [0.043, 0.43, 4.1, 28], "600 K": [0.04, 0.4, 3.8, 26], "900 K": [0.035, 0.35, 3.4, 24]}, "conductivity_over_relaxation_time_by_axis_1e18_per_ohm_m_s": {"best conducting": {"300 K": [0.083, 0.83, 7.8, 52], "600 K": [0.076, 0.76, 7.2, 50], "900 K": [0.067, 0.67, 6.4, 46]}, "second": {"300 K": [0.028, 0.28, 2.7, 23], "600 K": [0.027, 0.27, 2.6, 22], "900 K": [0.025, 0.25, 2.5, 20]}, "third": {"300 K": [0.019, 0.19, 1.8, 6.9], "600 K": [0.017, 0.17, 1.6, 6.4], "900 K": [0.014, 0.13, 1.2, 5.8]}}, "fermi_level_below_the_valence_band_top_eV": {"300 K": [-0.07, -0.01, 0.09, 0.34], "600 K": [-0.2, -0.08, 0.06, 0.32], "900 K": [-0.36, -0.18, 0.01, 0.29]}, "conductivity_mass_in_electron_masses": {"300 K": [0.65, 0.65, 0.68, 1.0], "600 K": [0.7, 0.71, 0.74, 1.1], "900 K": [0.8, 0.8, 0.84, 1.2]}, "seebeck_mass_in_electron_masses": {"300 K": [0.78, 0.78, 0.79, 1.4], "600 K": [0.81, 0.81, 0.84, 1.3], "900 K": [0.89, 0.89, 0.92, 1.1]}, "highest_power_factor_over_relaxation_time_1e10_W_per_m_K2_s": {"300 K": 5.1, "600 K": 14, "900 K": 24}, "doping_at_that_power_factor_per_cm3": {"300 K": 1e+21, "600 K": 9e+20, "900 K": 5e+20}, "seebeck_coefficient_at_that_power_factor_microvolt_per_K": {"300 K": 43, "600 K": 76, "900 K": 130}, "with_a_coefficient_of_at_least_100_microvolt_per_K": {"highest_power_factor_over_relaxation_time_1e10_W_per_m_K2_s": {"300 K": 4.4, "600 K": 13}, "doping_at_that_power_factor_per_cm3": {"300 K": 6e+19, "600 K": 4e+20}, "seebeck_coefficient_at_that_power_factor_microvolt_per_K": {"300 K": 136, "600 K": 101}}, "gap_of_these_bands_eV": 2.15}, "ground_state": {"method": "r²SCAN+rVV10", "program": "dft", "energy_above_hull_meV_per_atom": 0, "magnetic_order": "none"}, "notes_on_the_results": {"notes": ["The bands are r²SCAN's, corrected by a fit to HSE06's own levels at 48 k-points. Near the edges the fit misses a point that is left out of it by about 11 meV, on average.", "The bands have a gap of 2.15 eV, against a gap of 1.65 eV in r²SCAN with spin–orbit coupling.", "Within 0.3 eV of their top, the valence bands have maxima at the zone-boundary point k = (0.5, 0, 0) (one valley). Here k is in the reciprocal axes of the conventional cell. Near the conduction band's bottom the fit misses one of HSE06's own levels by 34 meV. Valleys with a barrier of under 15 meV between them count as one.", "The highest power factor is sought among the dopings of 10¹⁷ to 10²¹ per cm³ that give the coefficient the carriers' own sign, and leave the Fermi level within 0.5 eV of the gap. At 300 K it is still rising at one of those limits. At 300 and 600 K its coefficient is under 100 μV/K in size, so the carriers' own conduction of heat would leave a poor thermoelectric.", "The remaining notes are on the crystal's structure and ground state.", "Learned potentials relaxed some other structures of this formula and put them higher, and DFT didn't calculate them, so one may still be lower."]}, "run_times": {"this_property": ["r²SCAN single point (20 atoms, 20 k-points): 8 s on 4 vCPUs (AMD EPYC).", "r²SCAN single point (20 atoms, 90 k-points): 15 s on 16 vCPUs (AMD EPYC).", "r²SCAN single point with band energies, 2 runs (20 atoms, 20 k-points): 9 s (bands at 30 k-points) and 16 s (bands at 78 k-points) on 16 vCPUs (AMD EPYC).", "r²SCAN single point with band energies (20 atoms, 20 k-points, bands at 10 k-points): 10 s on 4 vCPUs (AMD EPYC).", "r²SCAN+SOC single point with band energies, 8 runs (20 atoms, 20 k-points): from 12 s (bands at 6 k-points) to 58 s (bands at 70 k-points) on 16 vCPUs (AMD EPYC), summing to 5.0 min.", "Gaussian-process model of a hybrid's correction to the bands, 4 runs: 1 to 2 s each on 4 vCPUs (AMD EPYC), summing to 7 s.", "HSE06+SOC single point with band energies, 4 runs (20 atoms, 8 k-points, light settings): from 79 s (bands at 12 k-points) to 3.2 min (bands at 9 k-points) on 32 vCPUs, summing to 7.8 min.", "BoltzTraP2, band interpolation and Boltzmann transport (20 atoms, 10 bands, 282 irreducible k-points): 5 s on 4 vCPUs (AMD EPYC).", "BoltzTraP2, band interpolation and search for valleys (20 atoms, 10 bands, 282 irreducible k-points): 3 s on 4 vCPUs (AMD EPYC).", "Together these used 5.7 vCPU-hours."]}}